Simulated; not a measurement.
{"formula": "FeRuIr3", "space_group": "C2/m", "property": "Mössbauer parameters", "of": {"nucleus": "99Ru"}, "method": {"name": "r²SCAN", "program": "dft", "known_error": "In our tests its isomer shifts missed 11 measured ones by 0.06 mm/s on average, of a range of 1.9."}, "notes": ["The parameters are for atoms at rest. Velocities are for the γ ray of 89.4 keV. The coupling is eQVzz, for the excited level's tabulated quadrupole moment Q of +231 mb (Stone, IAEA, INDC(NDS)-0833, 2021).", "The hyperfine field rests on the calculated magnetic order, leaves out its orbital and dipolar parts, which can be as large, and isn't given as a value. In our tests on two oxides, with parallel spins, it was 0.9 and 2.9 times the measured one.", "The isomer shift is against Ru metal, from the density at the nucleus by a straight line that is fitted to the measured shifts of 11 sites. Four of those are complex ions, which we calculated in salts of our own choice. We haven't compared this nucleus's calculated couplings with measured ones.", "Spin–orbit coupling is left out, which can move the gradients at and beside Ir. In our tests it moved some heavy elements' by next to nothing, and Bi's in Bi₂Se₃ by over half.", "The gradients are those of the magnetic state, whose order, uneven filling of the orbitals or slight distortion can give a site a gradient or an asymmetry that the structure's symmetry forbids.", "The remaining notes are on the crystal's structure and ground state.", "r²SCAN puts the magnetic metals Cr, Fe and Co too low in energy beside many of their compounds, so one that has been made can seem unstable, most of all where that element is among its competing phases.", "r²SCAN can give a metal moments that are too large, or that the real one lacks, and can choose the wrong order."], "values": {"sites": {"Ru": {"isomer_shift_mm_per_s": -0.14, "quadrupole_coupling_mm_per_s": 0.08, "Vzz_1e21_V_per_m2": 1.04, "asymmetry": 0.08, "Vzz_axis": "at 51° to its shortest bond (to Ir)", "contact_hyperfine_field_T": null}}}, "structure": {"cell": {"a": 9.799, "b": 2.716, "c": 10.299, "beta": 93.23}, "sites": [["Fe", "4i", 0.1355, 0, 0.4848], ["Ru", "4i", 0.3333, 0, 0.0829], ["Ir", "4i", 0.0675, 0, 0.1167], ["Ir", "4i", 0.2654, 0, 0.7128], ["Ir", "4i", 0.4667, 0, 0.3245]], "relaxed_in": "r²SCAN", "starting_structure": "a calculated one from the Alexandria database"}, "ground_state": {"method": "r²SCAN", "program": "dft", "energy_above_hull_meV_per_atom": 60, "magnetic_order": "antiferromagnetic"}, "notes_on_the_results": {"notes": ["At Ru the calculation gives a contact hyperfine field of size 2.2 T.", "By Löwdin's projections, Ru's d orbitals hold 7.21 electrons, and dxy + dx²−y² − (dxz + dyz)/2 − dz² is +0.04, with z along the axis of Vzz. These counts move charge from anions to cations, so they compare only between sites with like neighbours, and to about 0.03 electron. A positive imbalance makes Vzz more positive, but uneven p orbitals, which aren't counted, often outweigh it.", "The remaining notes are on the crystal's structure and ground state.", "Against the structure on which the magnetic orders were first compared, the lowest one's relaxation shifts atoms by up to 0.07 Å."]}, "run_times": {"this_property": ["r²SCAN single point with electric field gradients, 2 runs (20 atoms, spin-polarised): 84 s (336 k-points) and 1.9 min (700 k-points) on 16 vCPUs (AMD EPYC).", "r²SCAN single point (20 atoms, 336 k-points, spin-polarised): 95 s on 16 vCPUs (Intel Xeon).", "Together these used 78 vCPU-minutes."]}}